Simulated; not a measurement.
{"formula": "W2CoPt", "space_group": "I4/mmm", "property": "magnetic moments under pressure", "method": {"name": "r²SCAN, from cells of slightly less and more volume with the shape and atoms relaxed, at 0 K", "program": "dft", "known_error": "In our tests of r²SCAN on three strongly magnetic metals, the net moment's fall with pressure was within 12% of the measured one in two of them, but three times too small in YFe₂, and in 29 crystals whose d ln m/d ln V was 1 or more, another meta-GGA found no magnetic order in half, and typically differed by a factor of two in the rest."}, "notes": ["The values leave out spin–orbit coupling.", "The remaining notes are on the crystal's structure and ground state.", "r²SCAN puts the magnetic metals Cr, Fe and Co too low in energy beside many of their compounds, so one that has been made can seem unstable, most of all where that element is among its competing phases.", "r²SCAN can give a metal moments that are too large, or that the real one lacks, and can choose the wrong order."], "values": {"log_moment_slope_with_log_volume": 2.83, "hydrostatic_bulk_modulus_GPa": 281}, "structure": {"cell": {"a": 3.786, "c": 7.968}, "sites": [["W", "4d", 0, 0.5, 0.25], ["Co", "2a", 0, 0, 0], ["Pt", "2b", 0, 0, 0.5]], "relaxed_in": "r²SCAN", "starting_structure": "a calculated one from the Alexandria database"}, "ground_state": {"method": "r²SCAN", "program": "dft", "energy_above_hull_meV_per_atom": 104, "magnetic_order": "antiferromagnetic"}, "notes_on_the_results": {"notes": ["With 2% less and more volume (steps of 0.02 in ln V), and the shape and atoms relaxed, in the same magnetic order, the pressure changes by +5.89 and −5.35 GPa, which is a bulk modulus of 281 GPa. Each 1% of volume changes a by 0.35% and c by 0.31%.", "The integral of the spin density's size, which is 0.42 μB per atom, changes by −5.81% when squeezed and by +5.51% when stretched, so d ln m/d ln V is 2.83."]}, "run_times": {"this_property": ["r²SCAN relaxation in a fixed cell, 7 runs (8 atoms, 810 k-points, spin-polarised, 1 step): 14 to 21 s each on 16 vCPUs (Intel Xeon), summing to 2.1 min."]}}